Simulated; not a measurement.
{"formula": "FeCo", "space_group": "Pm-3m", "property": "core-level shift in X-ray photoemission", "of": {"line": "Co 2p", "reference": "CoTe₂, in space group 164"}, "method": {"name": "r²SCAN without spin–orbit coupling, with a core electron lifted to the Fermi level on one atom in a supercell of 32 atoms, and the valence electrons relaxed (ΔSCF). Our own script subtracts the reference crystal's result", "program": "VASP 6.6.1", "known_error": "Our only tests on magnets were ten lines of Fe, Co, Ni, NiO, Co₃Sn₂S₂, CuBi₂O₄ and VN (to which r²SCAN gives moments), of which divalent Cu's lay 1.5 eV below the measured one, and the others from 0.7 below to 0.4 above, while in ionic oxides without moments most lines were about 1 eV too high."}, "notes": ["A positive shift is a higher binding energy than the reference's. The initial-state part is from the level's depth in the ground state, and the screening part is positive where the hole is screened less well than in the reference. Satellites, vibrations and surfaces are left out.", "The level's depth is from the crystal's own cell, and the screening part from two runs of the supercell with the same settings, with the hole and without. There the hole's atom is a species of its own, and the others may have softer PAW files.", "The reference was calculated at its structure as relaxed in r²SCAN+rVV10.", "The remaining notes are on the crystal's structure and ground state.", "r²SCAN can give a metal moments that are too large, or that the real one lacks, and can choose the wrong order."], "caution": "Some of these results are doubtful; see the notes after them.", "values": {"binding_energy_from_the_fermi_level_eV": 779.06, "binding_energy_shift_eV": 1.0, "initial_state_part_eV": 1.08, "screening_part_eV": -0.08, "counted_from": "the Fermi level", "reference_counted_from": "the Fermi level"}, "structure": {"cell": {"a": 2.838}, "sites": [["Fe", "1a", 0, 0, 0], ["Co", "1b", 0.5, 0.5, 0.5]], "relaxed_in": "r²SCAN", "starting_structure": "a measured one from the Crystallography Open Database"}, "ground_state": {"method": "r²SCAN", "program": "our DFT code", "energy_above_hull_meV_per_atom": 0, "magnetic_order": "ferromagnetic"}, "notes_on_the_results": {"notes": ["The spins were started in the crystal's ferromagnetic order. The reference, CoTe₂, is calculated with no moments allowed, so any shift includes what the moments themselves do. The calculated moment on Co, if it is real, would split the line into a multiplet. That is left out, since the level is averaged over both spins, so a spectrum's tallest peak may lie elsewhere. The hole changes its atom's valence moment from 2.0 to 0.8 μB. A real line then has satellites, and this is the energy of its best screened part."]}, "run_times": {"this_property": ["VASP, r²SCAN ground state with its core levels, 2 runs: 28 s (2 atoms, 9,826 k-points, spin-polarised) and 1.9 min (3 atoms, 3,600 k-points) on 16 vCPUs (AMD EPYC).", "VASP, r²SCAN ΔSCF core-level binding energy from a ground state and a core-hole run, 2 runs: 12 min (32 atoms, 4×4×4 k-mesh, spin-polarised) and 18 min (54 atoms, 25 k-points) on 16 vCPUs (AMD EPYC).", "Together these used 8.8 vCPU-hours.", "Its runs, timed or not, include those on its reference."]}}